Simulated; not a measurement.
{"formula": "ScRu2Si2", "space_group": "I4/mmm", "property": "plasma frequency and Fermi velocity", "method": {"name": "r²SCAN", "program": "The DFT code and BoltzTraP2 26.3.1", "known_error": "In our tests on 28 metals, its plasma frequencies missed the measured ones by 13% in the median and were mostly too high, most of all in the magnets Fe and FeSn, at 1.7 and 2.6 times the measured."}, "notes": ["BoltzTraP2 interpolated the bands from 264 irreducible k-points. The sums over the Fermi surface are at 300 K, without spin–orbit coupling. The plasma frequency is Drude's, unscreened. All electrons are taken to have one mean free path λ, which isn't calculated. Correlations that make electrons heavier are left out."], "values": {"plasma_frequency_eV": 4.6, "rms_fermi_velocity_1e5_m_per_s": 5.22, "resistivity_times_mean_free_path_1e-16_ohm_m2": 12.7, "lowest_plasma_frequency_eV": 4.26, "highest_plasma_frequency_eV": 5.21, "resistivity_times_mean_free_path_along_best_axis_1e-16_ohm_m2": 9.73, "resistivity_times_mean_free_path_along_worst_axis_1e-16_ohm_m2": 15.0}, "structure": {"cell": {"a": 4.117, "c": 9.246}, "sites": [["Sc", "2a", 0, 0, 0], ["Ru", "4d", 0, 0.5, 0.25], ["Si", "4e", 0, 0, 0.3704]], "relaxed_in": "r²SCAN", "starting_structure": "a calculated one, made by putting other elements into a structure from the Materials Project or the Crystallography Open Database and relaxing it with the learned potential PET-OMat"}, "ground_state": {"method": "r²SCAN", "program": "dft", "energy_above_hull_meV_per_atom": 26, "magnetic_order": "none"}, "notes_on_the_results": {"notes": ["The plasma frequency is 4.26 eV in the ab plane and 5.21 along c, with a root mean square of 4.60. On their own k-mesh, these sums have 0.47 states per eV and atom at the Fermi level.", "The resistivity times λ is 15.0 × 10⁻¹⁶ Ω m² in the ab plane and 9.73 along c, with a harmonic mean of 12.7.", "The remaining notes are on the crystal's structure and ground state.", "Another structure of this formula, one built by analogy in space group Pbcm, lies 12 meV per atom below the crystal."]}, "run_times": {"this_property": ["r²SCAN single point with band energies, 3 runs (5 atoms, 600 k-points): from 10 s (bands at 100 k-points) to 14 s (bands at 320 k-points) on 4 vCPUs (AMD EPYC), summing to 38 s.", "BoltzTraP2, band interpolation and Boltzmann transport, 2 runs (5 atoms, 5 bands): 5 s (100 irreducible k-points) and 6 s (264 irreducible k-points) on 4 vCPUs (AMD EPYC).", "Together these used 3.3 vCPU-minutes."]}}